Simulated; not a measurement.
{"subject": "A step of wet etching: the Si–H bond of Si(GeH₃)(SiH₃)(OH)–H, attacked in water by HF₂⁻, with 3 further water molecules", "context": "The cluster is a free molecule that stands for one site of SiGe, with no lattice to hold it. The etchant is met in buffered and dilute HF. Clusters and etchants are crossed systematically, so this needn't be a workable etch, and one step's rate isn't a film's etch rate.", "cluster_smiles": "O[Si:1]([SiH3])([GeH3])[H:2]", "etchant_smiles": "[F-:3].F", "numbered_atoms": "1 is the centre, 2 leaves it, and 3 or an atom like it attacks. Protons on N, O, S and halogens are free to move, so the names are of the starting forms.", "total_charge": -1, "method": {"search": "A learned potential (OrbMol-v2), with a correction for the solvent that we fitted to DFT, searched at random for the complexes, intermediates and saddles, with protons passing directly or by way of the other molecules. It kept only paths on which the named etchant breaks the named bond, though a water may bind the centre too, and which leave the cluster's other bonds whole. So an attack by another of the molecules, on another bond or on a capping group may be faster. Most of that search ran on a quicker network that we taught to copy the potential, which then refined the lowest. All structures are closed shells, so no path by way of radicals, or of the solid's own electrons and holes, was searched.", "structures_and_vibrations": "B3LYP-D4 in PySCF, in a C-PCM continuum of water with SMD's radii (but at least 2 Å for metals), then converged the lowest candidates, followed each saddle downhill to both its ends by relaxations in short steps, and gave the vibrations, by differences of its forces. Its basis is def2-SVP on H to F, and def2-TZVP on heavier atoms without the main groups' f functions, with diffuse functions on N, chalcogens and halogens. Every structure, vibration and energy here is from DFT or beyond. ", "energies": "Final energies are single points by PySCF, in the def2-TZVPD basis with density fitting, in SMD's continuum of water at 25 °C, with SMD18's radii for Br and I and at least 2 Å for each metal. Elements past Kr have def2's scalar-relativistic core potentials, and there is no other relativity, no spin–orbit coupling and no counterpoise correction. The second continuum is C-PCM, with 1.2 times the van der Waals radii (1.32 Å for H, and at least 2.4 Å for metals) and no surface tensions. The values in a vacuum are on the same structures. There most ions with two or more negative charges don't bind their last electrons, which only the basis holds in. CCSD(T) is a composite estimate of its basis limit in a vacuum, with ωB97M-V's solvation energy added: Hartree–Fock in quadruple zeta, MP2's correlation extrapolated from triple and quadruple zeta (both by PySCF), and Psi4's DLPNO-CCSD(T) less its local MP2 in triple zeta, with its normal cut-offs, but for a tight one on pairs and looser ones on triples. The bases are jun-cc-pV(n+d)Z for H, B to F and Al to Cl, cc-pwCVnZ for the d block, and aug-cc-pwCVnZ less its highest diffuse shell for the heavier p block, with core potentials from Cu on. The d block's outer cores and the heavier p block's d shells are correlated, and other cores are frozen. On 14 small reactions of ours, the local approximation was 0.014 eV (0.6% of their mean size) from canonical CCSD(T) on average, and at most 0.04 eV (3%), and bound every complex a little too weakly.", "charges_and_bond_orders": "Charges, Wiberg's bond orders (both in intrinsic atomic orbitals) and frontier levels are ωB97M-V's in SMD. Atoms are numbered by their lines in that point's own structure, and angles are in degrees.", "free_energies": "A free energy adds to each method's energy the zero-point and thermal terms of a rigid rotor and harmonic oscillator, with Grimme's free-rotor entropy for soft modes, at 1 mol/L. Each state is the lowest arrangement that was found for it, with no symmetry number or entropy of conformers, so values are for one bond. Changes of conformer and of hydrogen bonds, the moves of protons away from an intermediate's centre or within the reactants' and products' complexes, and a metal's uptake of water are all taken to be fast.", "barriers_and_rates": "The barrier is the largest rise in free energy along the path, from the separate reactants, their complex, or any intermediate that is reached before that rise's top. B3LYP-D4, with estimated thermal terms, judges which minima off the path are so reached. But where such a minimum seemed deep enough to raise the barrier, and its way in lay within about 30 kJ/mol of that top, ωB97M-V at 25 °C settles it for all methods. Every method's barrier is along the path that is lowest by ωB97M-V, which needn't be its own lowest. Rates are Eyring's, with no tunnelling or recrossing. The continuum is that of pure water at 25 °C at every temperature, which is a rough stand-in for a hot or concentrated bath, and its own entropy is counted in the energy. Bringing molecules together costs a gas's entropy here, so a barrier from the separate reactants probably grows too fast with temperature, by roughly 15 kJ/mol in 100 K, and these rates give no reliable activation energy."}, "known_errors": "These calculations missed their check against measurements, in every method. On 31 measured rates of molecules in water, ωB97M-V's barriers are 13 kJ/mol (17%) off on average, which is over a hundredfold in rate. It orders 49 of 53 clearly different pairs of molecules' rates rightly, but its differences are about as far off as the measured ones are large. Against 19 etch rates of Si, Ge and their compounds, each taken as one site's barrier, it's 27 kJ/mol (30%) off, and orders only 16 of 21 clear pairs rightly, so it doesn't predict selectivities. Its 22 activation energies are 30 kJ/mol (51%) too low on average. No molecule tested an oxidation, fluoride's attack on Si, or any bond of Si or Ge but Si–O, and nothing tested HfO₂, ZrO₂, a low-k film or any III–V compound but AlN. For Si–Si and Si–H bonds, ωB97M-V's barriers are 4 kJ/mol (5%) off on average against five etch rates of silicon, in baths with no oxidant. In our own tests, three new searches in place of the one, with an earlier and less thorough way of following them up, moved 102 barriers by 4 kJ/mol (6%) on average, 13 of them by over 10, and by at most 26. Converging and vibrating the structures again in a triple-zeta basis on every atom moved 21 smaller cases' barriers by 1.2 kJ/mol (1.4%) on average, and by at most 4. The forces leave out the grid's response. Adding it, on a finer grid, moved 34 structures' free energies by 0.3 kJ/mol on average (0.4% of a typical barrier), and by at most 3.", "separate_reactants": {"about": "The zero of every level is the cluster alone at 1 mol/L, and the etchant together with its waters at 1 mol/L, each in the continuum. The etchant's waters are arranged as in a further search, for forms with fewer hydrogen bonds, whose softer vibrations lower the free energy. ", "cluster": {"centre": "Si2", "centre's_charge": 0.74, "centre's_neighbours": [{"atoms": "Si2–H6", "group": "H, which leaves", "length_ang": 1.485, "bond_order": 0.93, "charge": -0.14}, {"atoms": "Si2–O1", "group": "OH", "length_ang": 1.676, "bond_order": 0.74, "charge": -0.91, "hydrogen_bonds_accepted": 0, "angle_from_the_leaving_atom": 104}, {"atoms": "Si2–Si3", "group": "SiH₃", "length_ang": 2.354, "bond_order": 0.96, "charge": 0.35, "angle_from_the_leaving_atom": 109}, {"atoms": "Si2–Ge4", "group": "GeH₃", "length_ang": 2.399, "bond_order": 0.95, "charge": 0.18, "angle_from_the_leaving_atom": 109}], "highest_filled_eV": -9.177, "lowest_empty_eV": 0.84}, "etchant_with_its_waters": {"molecules": "HF₂⁻ + 3 H₂O", "highest_filled_eV": -11.33, "imaginary_modes_counted_as_real_per_cm": ["52i"]}}, "mechanism": "associative: the centre takes a new group, and the bond breaks afterwards", "lowest_path_found": [{"point": "the reactants' complex", "molecules": "GeSi₂H₈O + HF₂⁻ + 3 H₂O", "free_energy_at_25_C_kJ_per_mol": {"ωB97M-V": 29.0, "PBE0-D3(BJ)": 24.5, "r²SCAN-D4": 20.6, "LC-ωPBE-D3(BJ)": 31.1, "ωB97M-V in C-PCM": 26.6}, "energy_without_thermal_terms_by_ωB97M-V_kJ_per_mol": -38.5, "centre": "Si2", "centre's_charge": 0.72, "centre's_neighbours": [{"atoms": "Si2–H5", "group": "H, which leaves", "length_ang": 1.492, "bond_order": 0.9, "charge": -0.16}, {"atoms": "Si2–O1", "group": "OH", "length_ang": 1.668, "bond_order": 0.75, "charge": -0.88, "hydrogen_bonds_accepted": 2, "angle_from_the_leaving_atom": 110}, {"atoms": "Si2–Si3", "group": "SiH₃", "length_ang": 2.346, "bond_order": 0.98, "charge": 0.38, "angle_from_the_leaving_atom": 110}, {"atoms": "Si2–Ge4", "group": "GeH₃", "length_ang": 2.395, "bond_order": 0.95, "charge": 0.19, "angle_from_the_leaving_atom": 109}]}, {"point": "saddle 1", "what": "Between the two ends of its descents, Si2–F6 forms.", "unstable_mode_per_cm": "102i", "that_mode_mostly_changes": ["Si2–F6"], "free_energy_at_25_C_kJ_per_mol": {"ωB97M-V": 55.8, "PBE0-D3(BJ)": 59.4, "r²SCAN-D4": 49.2, "LC-ωPBE-D3(BJ)": 65.5, "ωB97M-V in C-PCM": 51.7}, "energy_without_thermal_terms_by_ωB97M-V_kJ_per_mol": -19.8, "centre": "Si2", "centre's_charge": 0.82, "centre's_neighbours": [{"atoms": "Si2–H5", "group": "H, which leaves", "length_ang": 1.486, "bond_order": 0.88, "charge": -0.18}, {"atoms": "Si2–O1", "group": "OH", "length_ang": 1.696, "bond_order": 0.7, "charge": -0.88, "hydrogen_bonds_accepted": 1, "angle_from_the_leaving_atom": 117}, {"atoms": "Si2–Si3", "group": "SiH₃", "length_ang": 2.345, "bond_order": 0.95, "charge": 0.36, "angle_from_the_leaving_atom": 118}, {"atoms": "Si2–Ge4", "group": "GeH₃", "length_ang": 2.441, "bond_order": 0.86, "charge": 0.09, "angle_from_the_leaving_atom": 98}, {"atoms": "Si2–F6", "group": "F", "length_ang": 2.127, "bond_order": 0.21, "charge": -0.66, "hydrogen_bonds_accepted": 2, "angle_from_the_leaving_atom": 81}]}, {"point": "intermediate 1", "what": "an adduct", "molecules": "GeSi₂H₈OF⁻ + HF + 3 H₂O", "free_energy_at_25_C_kJ_per_mol": {"ωB97M-V": 43.1, "PBE0-D3(BJ)": 46.0, "r²SCAN-D4": 40.8, "LC-ωPBE-D3(BJ)": 49.0, "ωB97M-V in C-PCM": 34.4}, "energy_without_thermal_terms_by_ωB97M-V_kJ_per_mol": -30.5, "centre": "Si2", "centre's_charge": 0.81, "centre's_neighbours": [{"atoms": "Si2–H5", "group": "H, which leaves", "length_ang": 1.487, "bond_order": 0.9, "charge": -0.18}, {"atoms": "Si2–O1", "group": "OH", "length_ang": 1.891, "bond_order": 0.43, "charge": -0.81, "hydrogen_bonds_accepted": 2, "angle_from_the_leaving_atom": 86}, {"atoms": "Si2–Si3", "group": "SiH₃", "length_ang": 2.355, "bond_order": 0.95, "charge": 0.33, "angle_from_the_leaving_atom": 122}, {"atoms": "Si2–Ge4", "group": "GeH₃", "length_ang": 2.404, "bond_order": 0.93, "charge": 0.16, "angle_from_the_leaving_atom": 120}, {"atoms": "Si2–F7", "group": "F", "length_ang": 1.792, "bond_order": 0.4, "charge": -0.69, "hydrogen_bonds_accepted": 0, "angle_from_the_leaving_atom": 90}]}, {"point": "saddle 2", "what": "Between the two ends of its descents, Si2–H5 breaks and H18 moves from F7 to H5.", "unstable_mode_per_cm": "316i", "that_mode_mostly_changes": ["Si2–H5", "H5–H18", "F7–H18"], "free_energy_at_25_C_kJ_per_mol": {"ωB97M-V": 61.7, "PBE0-D3(BJ)": 57.0, "r²SCAN-D4": 43.8, "LC-ωPBE-D3(BJ)": 70.8, "ωB97M-V in C-PCM": 54.0}, "energy_without_thermal_terms_by_ωB97M-V_kJ_per_mol": -4.1, "centre": "Si2", "centre's_charge": 1.02, "centre's_neighbours": [{"atoms": "Si2–H5", "group": "H, which leaves", "length_ang": 1.803, "bond_order": 0.39, "charge": -0.32}, {"atoms": "Si2–O1", "group": "OH", "length_ang": 1.681, "bond_order": 0.71, "charge": -0.89, "hydrogen_bonds_accepted": 1, "angle_from_the_leaving_atom": 90}, {"atoms": "Si2–Si3", "group": "SiH₃", "length_ang": 2.341, "bond_order": 0.93, "charge": 0.34, "angle_from_the_leaving_atom": 78}, {"atoms": "Si2–Ge4", "group": "GeH₃", "length_ang": 2.392, "bond_order": 0.91, "charge": 0.14, "angle_from_the_leaving_atom": 84}, {"atoms": "Si2–F6", "group": "F", "length_ang": 1.711, "bond_order": 0.46, "charge": -0.65, "hydrogen_bonds_accepted": 0, "angle_from_the_leaving_atom": 177}], "other_changing_bonds": [{"atoms": "H5–H18", "length_ang": 1.095, "bond_order": 0.31}, {"atoms": "F7–H18", "length_ang": 1.072, "bond_order": 0.48}]}, {"point": "the products' complex", "molecules": "GeSi₂H₇OF + F⁻ + H₂ + 3 H₂O", "free_energy_at_25_C_kJ_per_mol": {"ωB97M-V": -55.7, "PBE0-D3(BJ)": -47.1, "r²SCAN-D4": -62.4, "LC-ωPBE-D3(BJ)": -47.3, "ωB97M-V in C-PCM": -55.7}, "energy_without_thermal_terms_by_ωB97M-V_kJ_per_mol": -103.6, "centre": "Si2", "centre's_charge": 1.15, "centre's_neighbours": [{"atoms": "Si2–H5", "group": "H₂, which leaves", "length_ang": 4.127, "bond_order": 0, "charge": 0.0}, {"atoms": "Si2–O1", "group": "OH", "length_ang": 1.627, "bond_order": 0.85, "charge": -0.94, "hydrogen_bonds_accepted": 0}, {"atoms": "Si2–Si3", "group": "SiH₃", "length_ang": 2.353, "bond_order": 0.94, "charge": 0.34}, {"atoms": "Si2–Ge4", "group": "GeH₃", "length_ang": 2.402, "bond_order": 0.91, "charge": 0.15}, {"atoms": "Si2–F6", "group": "F", "length_ang": 1.648, "bond_order": 0.58, "charge": -0.6, "hydrogen_bonds_accepted": 0}]}], "barrier": {"at_25_C_kJ_per_mol": {"ωB97M-V": 61.7, "PBE0-D3(BJ)": 59.4, "r²SCAN-D4": 49.2, "LC-ωPBE-D3(BJ)": 70.8, "ωB97M-V in C-PCM": 54.0}, "range_over_the_methods_kJ_per_mol": 21.6, "that_range_as_percent_of_ωB97M-V's_barrier": 35, "by_ωB97M-V_it_runs": "from the separate reactants to saddle 2", "its_parts_by_ωB97M-V_kJ_per_mol": {"energy_in_a_vacuum": -70.7, "the_continuum": 66.7, "zero_point_energy": 3.5, "thermal_enthalpy": -5.7, "minus_T_times_entropy": 68.0}, "the_same_rise_by_the_structures'_B3LYP-D4_kJ_per_mol": 76.8}, "rates": [{"celsius": 25, "barrier_by_ωB97M-V_kJ_per_mol": 61.7, "log10_of_the_rate_per_second_with_1_mol_per_L_of_etchant": {"ωB97M-V": 2.0, "PBE0-D3(BJ)": 2.4, "r²SCAN-D4": 4.2, "LC-ωPBE-D3(BJ)": 0.4, "ωB97M-V in C-PCM": 3.3}, "log10_of_the_dilute_rate_constant_from_the_separate_reactants_by_ωB97M-V_L_per_mol_s": 2.0}, {"celsius": 80, "barrier_by_ωB97M-V_kJ_per_mol": 73.6, "log10_of_the_rate_per_second_with_1_mol_per_L_of_etchant": {"ωB97M-V": 2.0, "PBE0-D3(BJ)": 2.3, "r²SCAN-D4": 3.8, "LC-ωPBE-D3(BJ)": 0.6, "ωB97M-V in C-PCM": 3.1}}], "net_reaction": {"about": "That bond's reaction with the neutral reagent, between separate molecules in the continuum with no explicit water, each at 1 mol/L but for water, which is pure. Against eight measured equilibria, ωB97M-V's net reactions are 28 kJ/mol (109%) too favourable for the four in which HF replaces a borate's OH, and 6 (47%) off on average for the rest. Against the NBS tables (Wagman et al., J. Phys. Chem. Ref. Data 11, Suppl. 2, 1982), ωB97M-V in SMD hydrates a lone HF 14 kJ/mol (43%) too weakly, and a water 4 kJ/mol (16%) too strongly, which by itself makes the side with HF too high.", "smiles": "F + O[SiH]([SiH3])[GeH3] >> O[Si](F)([SiH3])[GeH3] + [H][H]", "free_energy_at_25_C_kJ_per_mol": {"ωB97M-V": -109.3, "PBE0-D3(BJ)": -98.3, "r²SCAN-D4": -113.9, "LC-ωPBE-D3(BJ)": -103.5, "CCSD(T)": -106.7, "ωB97M-V in C-PCM": -113.2}, "energy_without_thermal_terms_by_ωB97M-V_kJ_per_mol": -105.3}, "starts_in_the_search": 9606, "series": ["Si(SiH₃)(OH)R–H, in which what changes is the group R on the centre", "Si(GeH₃)(SiH₃)(OH)–H with each etchant"], "structures_ang": {"the separate cluster": ["O -0.870 0.251 2.010", "Si 0.245 -0.109 0.812", "Si 0.818 1.804 -0.434", "Ge -0.546 -1.853 -0.632", "H -1.740 0.580 1.734", "H 1.436 -0.590 1.557", "H 1.829 1.445 -1.465", "H 1.385 2.869 0.438", "H -0.383 2.350 -1.122", "H -1.833 -1.417 -1.363", "H -0.860 -3.142 0.160", "H 0.521 -2.188 -1.696"], "the reactants' complex": ["O 0.262 0.452 -0.222", "Si 1.622 0.633 0.726", "Si 0.879 1.457 2.793", "Ge 2.745 -1.470 0.964", "H 2.563 1.607 0.100", "F -3.460 -0.008 -1.467", "F -2.237 -0.837 -3.213", "O -2.018 -1.034 0.649", "O 0.344 -0.808 -2.537", "O -1.916 2.171 -0.754", "H 0.336 -0.027 -1.103", "H 0.139 2.737 2.630", "H -0.024 0.470 3.441", "H 2.044 1.692 3.686", "H 4.049 -1.315 1.775", "H 3.107 -2.061 -0.417", "H 1.845 -2.489 1.693", "H -2.844 -0.437 -2.375", "H -1.189 -0.555 0.452", "H -2.623 -0.724 -0.058", "H -0.603 -0.865 -2.816", "H 0.629 -1.726 -2.411", "H -1.107 1.670 -0.521", "H -2.544 1.466 -1.018"], "saddle 1": ["O -0.129 -0.735 -0.893", "Si 0.062 0.946 -0.761", "Si -1.851 2.281 -0.527", "Ge 0.655 1.263 -3.107", "H 1.325 1.434 -0.148", "F -0.414 0.582 1.280", "F -0.112 -2.743 3.212", "O 1.338 -1.080 2.275", "O -2.259 -1.213 2.075", "O 2.240 -2.033 -0.138", "H -0.564 -1.130 -0.120", "H -3.021 1.423 -0.191", "H -1.701 3.293 0.555", "H -2.197 3.022 -1.774", "H 1.878 0.433 -3.600", "H 1.030 2.740 -3.429", "H -0.478 0.923 -4.118", "H 0.540 -2.040 2.807", "H 0.711 -0.382 1.934", "H 1.767 -1.445 1.460", "H -1.662 -1.848 2.511", "H -1.652 -0.494 1.785", "H 1.473 -1.614 -0.591", "H 3.020 -1.583 -0.497"], "intermediate 1": ["O -0.266 0.977 -0.031", "Si 0.034 0.372 -1.798", "Si -2.227 -0.181 -2.162", "Ge 1.532 -1.339 -1.018", "H 0.558 1.736 -2.070", "F -1.360 3.076 0.185", "F 0.359 -0.080 -3.502", "O -1.357 -0.837 1.741", "O 0.925 -0.640 3.265", "O 1.929 1.271 1.557", "H 1.163 1.219 0.927", "H -2.822 0.658 -3.244", "H -2.357 -1.596 -2.618", "H -3.106 -0.030 -0.967", "H 1.058 -2.026 0.286", "H 1.762 -2.471 -2.051", "H 2.940 -0.770 -0.695", "H -0.881 2.138 0.090", "H -0.718 0.330 0.565", "H -2.096 -0.473 2.251", "H -0.585 -0.825 2.360", "H 1.459 -1.445 3.187", "H 1.376 0.024 2.685", "H 2.678 0.913 1.056"], "saddle 2": ["O -0.215 -1.036 -0.761", "Si 0.833 0.213 -1.170", "Si 0.602 1.325 -3.217", "Ge 1.972 1.287 0.639", "H -0.462 1.412 -0.800", "F 2.072 -0.887 -1.598", "F -1.912 2.088 0.661", "O -1.512 -1.915 2.791", "O 0.718 -2.572 1.320", "O -2.562 -0.613 0.581", "H -1.089 -0.803 -0.357", "H -0.780 1.145 -3.745", "H 0.797 2.784 -2.982", "H 1.541 0.923 -4.307", "H 1.214 1.055 1.970", "H 2.013 2.820 0.427", "H 3.434 0.829 0.881", "H -1.179 1.767 -0.052", "H -0.683 -2.212 2.339", "H -1.977 -2.732 3.029", "H 1.503 -2.109 1.652", "H 0.443 -2.058 0.520", "H -2.500 0.345 0.763", "H -2.270 -1.055 1.414"], "the products' complex": ["O -0.462 1.686 0.798", "Si 0.708 0.785 1.480", "Si 2.491 2.208 2.057", "Ge 1.362 -1.128 0.182", "H 1.409 2.413 -2.247", "F 0.129 0.161 2.890", "F -2.274 0.567 -0.464", "O -2.185 -2.945 -1.779", "O -2.606 -1.722 0.757", "O -1.238 -0.423 -2.644", "H 0.972 2.198 -1.662", "H 3.154 2.695 0.819", "H 3.493 1.471 2.871", "H 2.007 3.380 2.835", "H 0.307 -2.250 0.235", "H 2.690 -1.692 0.734", "H 1.594 -0.740 -1.293", "H -1.815 -2.133 -2.190", "H -1.220 1.237 0.271", "H -2.372 -2.652 -0.860", "H -1.770 -1.884 1.220", "H -2.485 -0.830 0.330", "H -1.612 -0.001 -1.822", "H -0.278 -0.398 -2.518"]}, "run_times": ["search by a learned potential (OrbMol-v2) plus a model of solvation (24 atoms): 617 s on 32 vCPUs (AMD EPYC).", "convergence of saddles, with the descents to their ends, by B3LYP-D4 in C-PCM water, in PySCF, 2 runs (24 atoms): 490 to 582 s each on 8 vCPUs (AMD EPYC).", "relaxation of the lowest candidates by B3LYP-D4 in C-PCM water, in PySCF, 3 runs (24 atoms): 318 to 498 s each on 8 vCPUs (AMD EPYC, Intel Xeon).", "vibrations by B3LYP-D4 in C-PCM water, in PySCF, 5 runs (24 atoms): 551 to 1,083 s each on 16 vCPUs (AMD EPYC, Intel Xeon).", "search by a learned potential (OrbMol-v2) plus a model of solvation, 3 runs (12 atoms): 18 to 333 s each on 16 vCPUs (AMD EPYC).", "relaxation of the lowest candidates by B3LYP-D4 in C-PCM water, in PySCF, 5 runs (2 to 12 atoms): 12 to 119 s each on 4 vCPUs (AMD EPYC).", "vibrations by B3LYP-D4 in C-PCM water, in PySCF, 5 runs (2 to 12 atoms): 4 to 265 s each on 4 vCPUs (AMD EPYC).", "search by a learned potential (OrbMol-v2) plus a model of solvation, 2 runs (2 atoms): 11 to 13 s each on 4 vCPUs (AMD EPYC).", "def2-TZVPD single points in PySCF, in four functionals in SMD water, and in ωB97M-V also in C-PCM and a vacuum, 10 runs (2 to 24 atoms): 5 to 907 s each on 4 vCPUs (AMD EPYC, Intel Xeon)."]}